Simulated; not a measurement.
{"formula": "Mg6MnGa2", "space_group": "Cm", "property": "relaxed structure and formation energy", "method": {"name": "r²SCAN", "program": "dft", "known_error": "On magnetic metals in our tests, it missed measured formation enthalpies by 0.08 eV per atom and volumes by 2% on average. Its competing phases and elements may have used any of our builds. Put on one zero, their energies agreed within 0.13 meV per atom in nine of ten, but about one magnetic run in fifty ended in another state."}, "notes": ["A learned potential took the relaxation's first steps, and DFT finished it. No distortion of lower symmetry was looked for, except any that an order of spins or orbitals brings, so the crystal may be unstable against one.", "The hull is built from a list of measured and predicted phases of these elements, in the same method. Most of those were relaxed by a learned potential and then loosely by DFT, which in a few left the potential's cell as it was.", "In our tests the cohesive energies of 22 transition metals missed by 0.4 eV per atom on average, and a compound carries its elements' errors in proportion.", "The states at the Fermi level are averaged over about 0.1 eV.", "A label such as Mg1 counts that element's sites, in the structure's order.", "The crystal's structure is within 0.1 Å of space group Imm2.", "The formation energy is relative to hcp Mg, antiferromagnetic δ-Mn (lower in r²SCAN than its usual form) and α-Ga.", "Our list of phases has no other structure of this formula, so none was compared.", "r²SCAN can give a metal moments that are too large, or that the real one lacks, and can choose the wrong order."], "values": {"formation_energy_eV_per_atom": -0.039, "energy_above_hull_meV_per_atom": 85, "cohesive_energy_eV_per_atom": 2.17, "band_gap_eV": 0.0, "states_at_fermi_level_per_eV_per_atom": 0.49, "unenhanced_sommerfeld_coefficient_mJ_per_K2_per_mol_of_atoms": 1.16, "density_g_per_cm3": 3.2, "volume_Å3_per_atom": 19.64, "magnetic_order": "antiferromagnetic", "kind_of_order_is_decided_in_this_method": true, "net_moment_μB_per_formula_unit": 0.0, "dimensions_of_bonding": 3, "is_polar": true, "nearest_neighbours_Å": {"Mn–Mn": 2.75, "Mg–Mn": 2.81, "Mg–Ga": 2.84}, "neighbours": {"Mg1, Mg2, Mg7 and Mg8": "4 Ga at 2.97 to 3.04 Å, 1 Mn at 2.97 to 3.00 Å and 8 Mg at 3.08 to 3.26 Å", "Mg3, Mg4, Mg5 and Mg6": "2 Mn at 2.81 to 2.87 Å, 2 Ga at 2.84 to 2.92 Å and 8 Mg at 3.08 to 3.26 Å [anticuboctahedron]", "Mn1 and Mn2": "1 Mn at 2.75 Å and 9 Mg at 2.81 to 3.00 Å", "Ga1 and Ga2": "9 Mg at 2.84 to 3.04 Å and 2 Ga at 3.11 to 3.13 Å"}, "lowest_mixture_of_other_formulas": [{"formula": "Mg5Ga2", "space_group": "Ibam", "share_of_atoms": 0.583, "formation_energy_eV_per_atom": -0.142, "structure_is_from": "the Materials Project"}, {"formula": "Mg3Mn2Ga", "space_group": "Fd-3m", "share_of_atoms": 0.333, "formation_energy_eV_per_atom": -0.124, "structure_is_by_analogy": true}, {"formula": "Mg", "share_of_atoms": 0.083}], "energy_above_that_mixture_meV_per_atom": 85}, "structure": {"cell": {"a": 10.22, "b": 13.947, "c": 6.245, "beta": 127.42}, "sites": [["Mg", "2a", 0, 0, 0], ["Mg", "2a", 0.0007, 0, 0.4993], ["Mg", "2a", 0.3293, 0, 0.5794], ["Mg", "2a", 0.3516, 0, 0.1008], ["Mg", "4b", 0.2742, 0.3599, 0.523], ["Mg", "4b", 0.2844, 0.3477, 0.0324], ["Mg", "4b", 0.4478, 0.1842, 0.4499], ["Mg", "4b", 0.4491, 0.1841, 0.9446], ["Mn", "2a", 0.6315, 0, 0.6599], ["Mn", "2a", 0.633, 0, 0.1017], ["Ga", "4b", 0.1317, 0.1642, 0.8804], ["Ga", "4b", 0.1338, 0.1694, 0.3841]], "relaxed_in": "r²SCAN", "before_relaxation": {"source": "a calculated one from the Alexandria database", "space_group": "P-62m", "cell": {"a": 8.14, "c": 3.072}, "sites": [["Mg", "3f", 0.3636, 0, 0], ["Mg", "3g", 0.7113, 0, 0.5], ["Mn", "1a", 0, 0, 0], ["Ga", "2d", "1/3", "2/3", 0.5]]}}, "notes_on_the_results": {"notes": ["The crystal's relaxation began in space group P-62m with 9 atoms in the primitive cell, and didn't keep that symmetry."]}, "run_times": {"relaxation_and_ground_state": ["The learned potential PET-OMat, first guess at the structure, which DFT may not use (9 atoms): 12 s on 4 vCPUs (AMD EPYC).", "r²SCAN single point, 7 runs (9 atoms, spin-polarised): from 20 s (72 k-points) to 53 s (576 k-points) on 4 vCPUs (Intel Xeon), summing to 3.9 min.", "r²SCAN single point, 11 runs (spin-polarised): from 6 s (18 atoms, 175 k-points, light settings) to 3.1 min (36 atoms, 192 k-points, light settings) on 16 vCPUs, summing to 12 min.", "r²SCAN relaxation, 4 runs (spin-polarised): from 36 s (9 atoms, 300 k-points, 6 steps) to 95 s (36 atoms, 60 k-points, 5 steps) on 16 vCPUs, summing to 4.4 min.", "r²SCAN single point with band energies (36 atoms, 256 k-points, bands at 114 k-points, spin-polarised): 3.1 min on 16 vCPUs (AMD EPYC).", "Together these used 5.4 vCPU-hours."]}}